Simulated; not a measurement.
{"formula": "Ag3Sn2Ge3P6", "space_group": "I-43m", "property": "orbital make-up of the electronic states", "method": {"name": "r²SCAN, with Löwdin's projections of the states", "program": "our DFT code", "known_error": "In our tests on 61 crystals, our DFT code and VASP agreed within 0.05 eV on a centre and 1 point on a share nine times in ten, but another choice of orbitals often changes a share by 10 to 60% of itself, and typically moves a centre by 0.1 eV, or by 0.3 for an early metal's d and 0.7 for a metal's p."}, "notes": ["Our DFT code projects the states on free atoms' orbitals, made orthogonal by Löwdin's method, and our own script averages over energy, so counts and shares are approximate.", "A shell's centre is the mean energy of the middle 80% of its filled states, over all its element's atoms, and its marks are the means around their 10% and 90% points. Its count includes its share of the bonds, so a formally empty shell has one too.", "Energies are from the valence-band top, and states are counted down to −12 eV, or −17 for Sn 5s, Sn 5p, Ge 4s, Ge 4p and P 3p. A shell may have gaps between its marks, so its centre is a mean and needn't be a level. Weight in a distant band can pull a mark far out, and the centre too.", "The shares of the highest filled and the lowest empty state are means over any states that are degenerate with them. Those within 0.3 eV can differ, since a flatter band nearby can outweigh that state.", "The rest of the states lies in shells that aren't named, such as most elements' outer s, or in no orbital, as between the atoms. Most metals' empty p shells aren't projected on, so their neighbours' counts and shares take in part of that weight.", "These states are calculated without spin–orbit coupling, which would split Sn 5p, and could mix or swap the make-up of the band edges.", "The remaining notes are on the crystal's structure and ground state.", "The ground state's band edges weren't searched for again with spin–orbit coupling, so its gap with that may be too wide. The ground state's two gaps alone don't show whether spin–orbit coupling has inverted the bands."], "caution": "The crystal's structure or ground state is in some doubt; see the notes after the results.", "structure": {"cell": {"a": 10.541}, "sites": [["Ag", "12e", 0.1941, 0, 0], ["Sn", "8c", 0.2064, 0.2064, 0.2064], ["Ge", "12d", 0.25, 0.5, 0], ["P", "24g", 0.1253, 0.1253, 0.6341]], "relaxed_in": "r²SCAN", "starting_structure": "a measured one from the Crystallography Open Database"}, "values": {"filled_shells": {"Ag 4d": {"electrons_per_atom": 9.8, "centre_eV": -4.99, "lower_mark_eV": -6.0, "upper_mark_eV": -3.6}, "Sn 5s": {"electrons_per_atom": 1.6, "centre_eV": -6.98, "lower_mark_eV": -11.2, "upper_mark_eV": -1.3}, "Sn 5p": {"electrons_per_atom": 2.3, "centre_eV": -4.1, "lower_mark_eV": null, "upper_mark_eV": -1.6}, "Ge 4s": {"electrons_per_atom": 1.3, "centre_eV": -10.68, "lower_mark_eV": -14.1, "upper_mark_eV": -6.2}, "Ge 4p": {"electrons_per_atom": 2.4, "centre_eV": null, "lower_mark_eV": null, "upper_mark_eV": -2.7}, "P 3p": {"electrons_per_atom": 3.7, "centre_eV": -4.16, "lower_mark_eV": -8.2, "upper_mark_eV": -1.7}}, "shares_within_0.3_eV_of_the_valence_band_top_percent": {"P 3p": 32, "Sn 5s": 29, "Sn 5p": 12, "Ag 4d": 7, "Ge 4p": 1, "Ge 4s": 1, "the rest": 19}, "shares_within_0.3_eV_of_the_conduction_band_bottom_percent": {"P 3p": 26, "Sn 5p": 22, "Ge 4s": 12, "Ge 4p": 12, "Sn 5s": 4, "Ag 4d": 2, "the rest": 21}, "shares_of_the_highest_filled_state_percent": {"P 3p": 34, "Sn 5s": 31, "Sn 5p": 8, "Ag 4d": 6, "Ge 4p": 2, "Ge 4s": 1, "the rest": 18}, "shares_of_the_lowest_empty_state_percent": {"Sn 5p": 22, "P 3p": 21, "Ge 4s": 13, "Ge 4p": 12, "Sn 5s": 6, "Ag 4d": 2, "the rest": 24}}, "ground_state": {"method": "r²SCAN", "program": "our DFT code", "energy_above_hull_meV_per_atom": 0, "magnetic_order": "none"}, "notes_on_the_results": {"notes": ["Part of Ge 4p lies far down, among the s bands, which pull its lower mark down to −12.2 eV, and can pull its centre too, which comes out at −6.09 eV, so neither is given as a value.", "Part of Sn 5p lies far down, among the s bands, which pull its lower mark down to −10.3 eV, so that isn't given as a value.", "The remaining notes are on the crystal's structure and ground state.", "In r²SCAN, a gap as narrow as this crystal's is often half the real one, or less."]}, "run_times": {"this_property": ["Our DFT code, r²SCAN single point with density of states (28 atoms, 4×4×4 k-mesh, 8×8×8 k-mesh for the density of states): 58 s on 16 vCPUs (AMD EPYC)."]}}